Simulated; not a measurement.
{"formula": "NiSO4", "space_group": "Cmcm", "property": "electric field gradients and quadrupole couplings", "method": {"name": "r²SCAN+U (U = 2.4 eV on Ni)", "program": "our DFT code", "known_error": "In our tests on 74 crystals, none a known magnet or with a U, 83 quadrupole couplings lay typically 10% from the measured ones, but small ones can be far off, and in four salts with nearly degenerate d orbitals Fe's Mössbauer splittings were mostly 1.6 to 3 times too large."}, "notes": ["The gradients are for atoms at rest. Vzz is the tensor's principal value of largest size. A coupling is the size of eQVzz/h, for the isotope's tabulated quadrupole moment Q (Stone, IAEA, INDC(NDS)-0833, 2021). A site's number counts its element's sites in the structure's order.", "The gradient at Ni is less sure than the known error says. In our repeats of gradients over 0.3 × 10²¹ V/m² that passed our other checks, our DFT code's and VASP's sizes differed by over a quarter at 17 of 48 sites of Ni and 12 of 44 of Ir, against 4% of all others.", "The gradients are those of the magnetic state, whose order, uneven filling of the orbitals or slight distortion can give a site a gradient or an asymmetry that the structure's symmetry forbids. Where it makes a site's atoms differ, the largest is given. An NQR line leaves out the hyperfine field of that order, which would split it.", "The remaining notes are on the crystal's structure and ground state.", "In our tests on oxides of divalent Mn or Ni, the gap in r²SCAN with a U was mostly too narrow, by up to 1.8 eV.", "r²SCAN+U can choose the wrong magnetic order, or give one to a crystal that really has none."], "caution": "Some of these results are doubtful; see the notes after them.", "structure": {"cell": {"a": 5.171, "b": 7.864, "c": 6.323}, "sites": [["Ni", "4a", 0, 0, 0], ["S", "4c", 0, 0.3516, 0.25], ["O", "8f", 0, 0.2516, 0.0564], ["O", "8g", 0.2352, 0.465, 0.25]], "relaxed_in": "r²SCAN+U (U = 2.4 eV on Ni)", "starting_structure": "a measured one from the Crystallography Open Database"}, "values": {"sites": {"Ni": {"Vzz_1e21_V_per_m2": -3.75, "asymmetry": 0.1, "isotope": "61Ni", "quadrupole_coupling_size_MHz": 14.7, "highest_NQR_line_MHz": 7.35}, "S": {"Vzz_1e21_V_per_m2": 1.07, "asymmetry": 0.84, "isotope": "33S", "quadrupole_coupling_size_MHz": 1.8, "highest_NQR_line_MHz": 0.999}, "O1": {"Vzz_1e21_V_per_m2": 14.1, "asymmetry": 0.32, "Vzz_axis": "towards a neighbouring S", "isotope": "17O", "quadrupole_coupling_size_MHz": 8.71, "highest_NQR_line_MHz": 2.56}, "O2": {"Vzz_1e21_V_per_m2": 14.6, "asymmetry": 0.44, "Vzz_axis": "towards a neighbouring S", "isotope": "17O", "quadrupole_coupling_size_MHz": 9.02, "highest_NQR_line_MHz": 2.61}}}, "ground_state": {"method": "r²SCAN+U", "program": "our DFT code", "energy_above_hull_meV_per_atom": 0, "magnetic_order": "antiferromagnetic"}, "notes_on_the_results": {"notes": ["By Löwdin's projections, O1's p orbital along the axis of Vzz holds 1.46 electrons, and the two across it 1.79 each on average; O2's p orbital along the axis of Vzz holds 1.46 electrons, and the two across it 1.81 each on average. These counts move charge from anions to cations, so they compare only between sites with like neighbours, and to about 0.03 electron. They can explain a change of tens of percent in a gradient, but no smaller one.", "Where the asymmetry is near 1, Vzz's sign and axis say little."]}, "run_times": {"this_property": ["Our DFT code, r²SCAN+U single point with electric field gradients (24 atoms, 144 k-points, spin-polarised): 22 s on 16 vCPUs (AMD EPYC).", "Our DFT code, r²SCAN+U single point (24 atoms, 144 k-points, spin-polarised): 25 s on 16 vCPUs (Intel Xeon).", "Together these used 13 vCPU-minutes."]}}